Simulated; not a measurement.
{"formula": "CsKNa2Se2", "space_group": "P4mm", "property": "relaxed structure and formation energy", "method": {"name": "r²SCAN+rVV10", "program": "dft"}, "notes": ["A learned potential took the relaxation's first steps, and DFT finished it. No distortion of lower symmetry was looked for, except any that an order of spins or orbitals brings, so the crystal may be unstable against one.", "The hull is built from a list of measured and predicted phases of these elements, in the same method. Most of those were relaxed by a learned potential and then loosely by DFT, which in a few left the potential's cell as it was.", "A label such as Se1 counts that element's sites, in the structure's order.", "The formation energy is relative to bcc Cs, bcc K, bcc Na and trigonal Se.", "Our list of phases has no other structure of this formula, so none was compared.", "The gap in r²SCAN+rVV10 is typically 20 to 30% too narrow, by our tests."], "values": {"formation_energy_eV_per_atom": -1.303, "energy_above_hull_meV_per_atom": 24, "cohesive_energy_eV_per_atom": 2.87, "band_gap_eV": 2.51, "gap_is_direct": false, "least_direct_gap_eV": 2.59, "density_g_per_cm3": 3.36, "volume_Å3_per_atom": 30.94, "magnetic_order": "none", "dimensions_of_bonding": 3, "is_polar": true, "nearest_neighbours_Å": {"Na–Se": 2.92, "Cs–Se": 3.48, "K–Se": 3.56}, "neighbours": {"Cs": "5 Se (1 at 3.48 and 4 at 3.62 Å) [CsSe₅ square pyramid; 1 more Se at 4.41 Å]", "K": "5 Se (1 at 3.56 and 4 at 3.60 Å) [KSe₅ square pyramid]", "Na": "4 Se at 2.92 Å [NaSe₄ tetrahedron]", "Se1": "4 Na at 2.92 Å, 1 Cs at 3.48 Å and 4 K at 3.60 Å", "Se2": "4 Na at 2.92 Å, 1 K at 3.56 Å and 4 Cs at 3.62 Å"}, "shortest_distances_of_other_pairs_Å": {"Na–Na": 3.43, "K–Na": 3.64, "Cs–Na": 3.7}, "lowest_mixture_of_other_formulas": [{"formula": "CsNaSe", "space_group": "P4/nmm", "share_of_atoms": 0.5, "formation_energy_eV_per_atom": -1.339, "structure_is_from": "the Materials Project"}, {"formula": "KNaSe", "space_group": "Pnma", "share_of_atoms": 0.5, "formation_energy_eV_per_atom": -1.317, "structure_is_from": "the Materials Project"}], "energy_above_that_mixture_meV_per_atom": 24}, "structure": {"cell": {"a": 4.848, "c": 7.898}, "sites": [["Cs", "1a", 0, 0, 0], ["K", "1b", 0.5, 0.5, 0.3022], ["Na", "2c", 0.5, 0, 0.6468], ["Se", "1a", 0, 0, 0.4411], ["Se", "1b", 0.5, 0.5, 0.8519]], "relaxed_in": "r²SCAN+rVV10", "before_relaxation": {"source": "a calculated one from the Open Quantum Materials Database", "space_group": "P4mm", "cell": {"a": 4.854, "c": 7.952}, "sites": [["Cs", "1a", 0, 0, 0], ["K", "1b", 0.5, 0.5, 0.2979], ["Na", "2c", 0.5, 0, 0.645], ["Se", "1a", 0, 0, 0.4374], ["Se", "1b", 0.5, 0.5, 0.8552]]}}, "notes_on_the_results": {"notes": ["Through its 4 Se, Na shares edges with 4 Na, and corners with 4 Na (Na–Se–Na 112°). That count leaves out Cs and K.", "No moments survive from a start with parallel spins.", "The band gap is indirect, from Z to Γ. The least direct gap lies at Γ."], "on_the_method": {"known_error": "On compounds with a large volume per atom in our tests, it missed measured formation enthalpies by 0.06 eV per atom and volumes by 1.7% on average. Its competing phases and elements may have used any of our builds. Put on one zero, their energies agreed within 0.13 meV per atom in nine of ten, but about one magnetic run in fifty ended in another state."}}, "run_times": {"relaxation_and_ground_state": ["The learned potential PET-MAD, first guess at the structure, which DFT may not use (6 atoms): 11 s on 4 vCPUs (Intel Xeon).", "r²SCAN+rVV10 single point, 2 runs (6 atoms): 10 s (75 k-points, spin-polarised) and 12 s (192 k-points) on 4 vCPUs.", "r²SCAN+rVV10 relaxation (6 atoms, 75 k-points, 5 steps): 9 s on 4 vCPUs (Intel Xeon).", "r²SCAN+rVV10 single point with band energies, 2 runs (6 atoms, 75 k-points): 8 s (bands at 12 k-points) and 21 s (bands at 59 k-points) on 4 vCPUs (Intel Xeon).", "Together these used 4.7 vCPU-minutes."]}}